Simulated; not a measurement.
{"formula": "Ba3SmRu2O9", "space_group": "P6_3/mmc", "property": "refractive index and optical absorption", "method": {"name": "r²SCAN by independent particles, moved to HSE06's gap, without excitons, local fields, phonons or spin–orbit coupling", "program": "our DFT code", "known_error": "We have no test on magnets or with 4f electrons held in the core, and in our tests on 54 other crystals with direct gaps over 1.2 eV, it missed the refractive index measured below the gap by 3% on average."}, "notes": ["The onsets share the error of HSE06's gap. In our one test on a magnet of a 4d or 5d metal HSE06's gap was about 2 eV wider than the measured one, and in 44 magnetic insulators of 3d metals it missed by 0.7 eV on average.", "The remaining notes are on the crystal's structure and ground state.", "Sm is calculated as trivalent, with its 4f electrons held in the core, so their moment and levels are left out. Its PAW file is pslibrary's, regenerated with an added f projector that was set by agreement with VASP.", "Sm's empty 4f level may really lie below the conduction band, and narrow the gap.", "r²SCAN can choose the wrong magnetic order, or give one to a crystal that really has none."], "caution": "Some of these results are doubtful; see the notes after them.", "structure": {"cell": {"a": 5.942, "c": 14.7}, "sites": [["Ba", "2b", 0, 0, 0.25], ["Ba", "4f", "1/3", "2/3", 0.1032], ["Sm", "2a", 0, 0, 0], ["Ru", "4f", "1/3", "2/3", 0.6632], ["O", "6h", 0.5108, 0.0216, 0.25], ["O", "12k", 0.1771, 0.3542, 0.5917]], "relaxed_in": "r²SCAN", "starting_structure": "a measured one from the Crystallography Open Database"}, "values": {"refractive_index_at_long_wavelengths": 2.4, "electronic_permittivity": 5.76, "refractive_index_at_589_nm": 2.43, "refractive_index_at_589_nm_by_polarisation": {"across c": 2.24, "along c": 2.78}, "birefringence_at_long_wavelengths": 0.307, "birefringence_at_589_nm": 0.663, "abbe_number": null, "onset_of_direct_absorption_at_1_per_μm_eV": 1.72, "onset_above_band_gap_eV": 0.26, "onset_of_direct_absorption_at_10_per_μm_eV": 1.95, "direct_absorption_at_589_nm_per_μm": 9.4, "efficiency_of_an_ideal_solar_cell_0.5_μm_thick_by_direct_absorption_percent": 22.3}, "ground_state": {"method": "r²SCAN", "program": "our DFT code", "energy_above_hull_meV_per_atom": 0, "magnetic_order_without_4f_moments": "antiferromagnetic"}, "notes_on_the_results": {"notes": ["Every transition is moved up by 1.01 eV, which makes the least direct gap 1.60 eV, as in HSE06. The band gap in HSE06 is 1.46 eV, and without phonons nothing is absorbed between the two.", "The transition across r²SCAN's least direct gap is forbidden or nearly so: its Kane energy 2|p|²/m is under 0.01 eV. The first transition at that point whose mean Kane energy is 1 eV or more lies 2.10 eV higher.", "The polarisations' onsets lie close together: their spread, from where one reaches 1 per μm to where all do, is 0.07 eV.", "Up to 9 eV, the mean ε₂, smoothed, has 5 peaks, of which the lowest in energy and the most prominent are 2.4 at 2.0 eV, 5.2 at 2.7 eV, 3.2 at 3.9 eV and 6.8 at 8.3 eV.", "Light of 589 nm lies above the direct gap, so the index there is the real part of a complex one, which we haven't tested and which can change fast with the wavelength. The mean index rises by 0.5325 from 656 to 486 nm, for an Abbe number of 2.7, which doesn't count, since the crystal absorbs at or near those wavelengths.", "Sunlight (AM1.5G) offers 30.4 mA/cm² above the band gap of 1.46 eV, of which a film 500 nm thick on a mirror, with no reflection at its front, absorbs 21.0 by direct transitions. With only the radiative loss of a perfect absorber with that gap, a film's efficiency would be 22.3%. That is as uncertain as the absorption near the edge.", "The shift exceeds the gap that it corrects, so the strength of the absorption near the edge is uncertain. Where that absorption is strong, the index is uncertain too, even at long wavelengths. In a magnet one shift for all transitions is crude, and those within an ion's own shell, which colour many such crystals, are missing. Its magnetic order, with its orbitals, has less symmetry than the given structure, and so adds to any difference between polarisations. Domains, or warmth, would average that part out. The 4f electrons of Sm are held in the core, so every transition from or to them is missing, and the real crystal can absorb light below these onsets.", "The order of its spins splits polarisations that the given structure makes alike, so the spread of the onsets is unsure, and the birefringence may owe something to that order.", "HSE06 can hold up moments and open a false gap in a compound of a 4d or 5d metal that is really a metal, as many ruthenates and molybdates are.", "The remaining notes are on the crystal's structure and ground state.", "Without a U, the gap in r²SCAN of a compound with moments on an open d shell can be several times too narrow.", "The ground state leaves out spin–orbit coupling, which is strong on Ru, and can change or remove the moments, and with them the order and any gap."]}, "run_times": {"this_property": ["Our DFT code, HSE06 single point with band energies (60 atoms, 6 k-points, bands at 8 k-points, spin-polarised): 23 min on 32 vCPUs (AMD EPYC).", "Our DFT code, r²SCAN single point with independent-particle optics (60 atoms, 72 k-points, 307 empty bands, spin-polarised): 73 min on 32 vCPUs (AMD EPYC).", "Our DFT code, r²SCAN single point with independent-particle optics (60 atoms, 72 k-points, 1 k-point for the optics, 197 empty bands, spin-polarised): 5.0 min on 16 vCPUs (AMD EPYC).", "Together these used 52 vCPU-hours."]}}